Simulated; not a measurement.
{"formula": "Ca6Ag5Si", "space_group": "Cmmm", "property": "orbital make-up of the electronic states", "method": {"name": "r²SCAN, with Löwdin's projections of the states", "program": "our DFT code", "known_error": "In our tests on 61 crystals, our DFT code and VASP agreed within 0.05 eV on a centre and 1 point on a share nine times in ten, but another choice of orbitals often changes a share by 10 to 60% of itself, and typically moves a centre by 0.1 eV, or by 0.3 for an early metal's d and 0.7 for a metal's p."}, "notes": ["Our DFT code projects the states on free atoms' orbitals, made orthogonal by Löwdin's method, and our own script averages over energy, so counts and shares are approximate.", "A shell's centre is the mean energy of the middle 80% of its filled states, over all its element's atoms, and its marks are the means around their 10% and 90% points. Its count includes its share of the bonds, so a formally empty shell has one too.", "Energies are from the Fermi level, and states are counted down to −12 eV, or −17 for Si 3p. A shell may have gaps between its marks, so its centre is a mean and needn't be a level. Weight in a distant band can pull a mark far out, and the centre too.", "Densities of states are of both spins, and are converged to about 5%, except beside narrow peaks and in dips. Those at the Fermi level are averaged over about 0.1 eV, so beside a steep edge they take in its tail.", "The empty d shell of Ca is projected on for the shares, and not for the counts.", "The d shell of Ca is wide enough to take in part of the neighbours' states, so its weight at the Fermi level can be too high."], "caution": "Some of these results are doubtful; see the notes after them.", "structure": {"cell": {"a": 5.125, "b": 15.422, "c": 7.474}, "sites": [["Ca", "4k", 0, 0, 0.2581], ["Ca", "8n", 0, 0.3376, 0.2536], ["Ag", "2b", 0.5, 0, 0], ["Ag", "4i", 0, 0.1672, 0], ["Ag", "4j", 0, 0.1718, 0.5], ["Si", "2c", 0.5, 0, 0.5]], "relaxed_in": "r²SCAN", "starting_structure": "a calculated one from the Alexandria database"}, "values": {"filled_shells": {"Ag 4d": {"electrons_per_atom": 9.9, "centre_eV": -5.01, "lower_mark_eV": -5.3, "upper_mark_eV": -4.7}, "Si 3p": {"electrons_per_atom": 4.2, "centre_eV": -1.51, "lower_mark_eV": -3.4, "upper_mark_eV": -0.5}}, "states_at_the_fermi_level_per_eV_per_atom": 0.53, "mean_states_per_eV_per_atom_in_ranges_from_the_fermi_level": {"−1.5 to 0 eV": 0.41, "−0.3 to 0 eV": 0.45, "0 to 0.3 eV": 0.56, "0 to 1.5 eV": 0.53}, "shares_at_the_fermi_level_percent": {"Ca 3d": 48, "Si 3p": 6, "Ag 4d": 2, "the rest": 44}, "states_at_the_fermi_level_per_eV_per_atom_of_its_element": {"Ca 3d": 0.51, "Ag 4d": 0.027, "Si 3p": 0.39}}, "ground_state": {"method": "r²SCAN", "program": "our DFT code", "energy_above_hull_meV_per_atom": 42, "magnetic_order": "none"}, "notes_on_the_results": {"notes": ["Within 1.5 eV of the Fermi level the density of states, per eV and atom and averaged over about 0.1 eV, is highest (0.58) at +0.65 eV. Within 1.5 eV of the Fermi level it is lowest (0.32) at −0.75 eV.", "The rest of the states lies in shells that aren't named, such as most elements' outer s, or in no orbital, as between the atoms. At the Fermi level it is so large that the named shells are a poor description. Most metals' empty p shells aren't projected on, so their neighbours' counts and shares take in part of that weight.", "The remaining notes are on the crystal's structure and ground state.", "The crystal's relaxation began in space group P2/m with 12 atoms in the primitive cell, and ended within 0.03 Å of the higher symmetry of space group Cmmm."]}, "run_times": {"this_property": ["Our DFT code, r²SCAN single point with density of states, 2 runs (12 atoms, 175 k-points, 1,134-point k-mesh for the density of states): 51 to 56 s each on 16 vCPUs (AMD EPYC).", "Of these, the runs added for the analysis of the shells (methods run: r²SCAN) used 15 vCPU-minutes.", "Of these, the runs added for the analysis of the Fermi level (methods run: r²SCAN) used 14 vCPU-minutes.", "A calculation may also rest on runs that weren't added for it."]}}